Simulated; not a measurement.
{"formula": "BaSr2S3", "space_group": "P-3m1", "property": "electric field gradients and quadrupole couplings", "method": {"name": "r²SCAN+rVV10", "program": "dft", "known_error": "In our tests on 74 crystals, 83 quadrupole couplings of various elements lay typically 10% from the measured ones, and within 25% four times in five, though small ones can be far off."}, "notes": ["The gradients are for atoms at rest. Vzz is the tensor's principal value of largest size. A coupling is the size of eQVzz/h, for the isotope's tabulated quadrupole moment Q (Stone, IAEA, INDC(NDS)-0833, 2021). A site's number counts its element's sites in the structure's order.", "The remaining notes are on the crystal's structure and ground state.", "The gap in r²SCAN+rVV10 is typically 20 to 30% too narrow, by our tests."], "values": {"sites": {"Ba": {"Vzz_1e21_V_per_m2": -3.8, "asymmetry": 0.0, "isotope": "137Ba", "quadrupole_coupling_size_MHz": 21.7, "highest_NQR_line_MHz": 10.9}, "Sr": {"Vzz_1e21_V_per_m2": 0.76, "asymmetry": 0.0, "isotope": "87Sr", "quadrupole_coupling_size_MHz": 5.58, "highest_NQR_line_MHz": 0.93}, "S1": {"Vzz_1e21_V_per_m2": -0.49, "asymmetry": 0.0, "Vzz_axis": "along c", "isotope": "33S", "quadrupole_coupling_size_MHz": 0.828, "highest_NQR_line_MHz": 0.414}, "S2": {"Vzz_1e21_V_per_m2": 0.111, "asymmetry": 0.0, "Vzz_axis": "along c", "isotope": "33S", "quadrupole_coupling_size_MHz": 0.186, "highest_NQR_line_MHz": 0.093}}}, "structure": {"cell": {"a": 4.338, "c": 10.658}, "sites": [["Ba", "1a", 0, 0, 0], ["Sr", "2d", "1/3", "2/3", 0.3396], ["S", "1b", 0, 0, 0.5], ["S", "2d", "1/3", "2/3", 0.8206]], "relaxed_in": "r²SCAN+rVV10", "starting_structure": "a calculated one from the Open Quantum Materials Database"}, "ground_state": {"method": "r²SCAN+rVV10", "program": "dft", "energy_above_hull_meV_per_atom": 12, "magnetic_order": "none"}, "notes_on_the_results": {"notes": ["By Löwdin's projections, S1's p orbital along the axis of Vzz holds 1.62 electrons, and the two across it 1.62 each on average; S2's p orbital along the axis of Vzz holds 1.61 electrons, and the two across it 1.61 each on average. These counts move charge from anions to cations, so they compare only between sites with like neighbours, and to about 0.03 electron. In our tests an imbalance of under 0.2 electron followed the gradient poorly."]}, "run_times": {"this_property": ["r²SCAN+rVV10 single point with electric field gradients (6 atoms, 243 k-points): 8 s on 4 vCPUs (AMD EPYC).", "r²SCAN+rVV10 single point (6 atoms, 243 k-points): 8 s on 4 vCPUs (AMD EPYC).", "Together these used 64 vCPU-seconds."]}}